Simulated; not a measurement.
{"formula": "Cs3Y2Br9", "space_group": "R-3c", "property": "band gap under pressure", "method": {"name": "r²SCAN+rVV10, from cells of slightly less and more volume with the shape and atoms relaxed, at 0 K", "program": "dft", "known_error": "In our tests of r²SCAN on nine mostly stiff crystals without moments, the gap's dE/d ln V was on average 1.0 eV from the measured one and its dE/dP 7 meV per GPa, though a soft crystal's error per GPa can be many times that."}, "notes": ["The remaining notes are on the crystal's structure and ground state.", "The gap of a halide in r²SCAN+rVV10 is typically 25 to 35% too narrow, by our tests."], "values": {"gap_slope_with_pressure_meV_per_GPa": -106, "gap_slope_with_log_volume_eV": 1.72, "least_direct_gap_slope_with_log_volume_eV": 1.72, "hydrostatic_bulk_modulus_GPa": 16.1}, "structure": {"cell": {"a": 13.521, "c": 19.125}, "sites": [["Cs", "18e", 0.3379, 0, 0.25], ["Y", "12c", 0, 0, 0.149], ["Br", "18e", 0.8408, 0, 0.25], ["Br", "36f", 0.0064, 0.1805, 0.4157]], "relaxed_in": "r²SCAN+rVV10", "starting_structure": "a measured one from the Crystallography Open Database"}, "ground_state": {"method": "r²SCAN+rVV10", "program": "dft", "energy_above_hull_meV_per_atom": 0, "band_gap_eV": 4.35, "magnetic_order": "none"}, "notes_on_the_results": {"notes": ["With 2% less and more volume (steps of 0.02 in ln V), and the shape and atoms relaxed, the pressure changes by +0.35 and −0.30 GPa, which is a bulk modulus of 16.1 GPa. Each 1% of volume changes a by 0.30% and c by 0.40%.", "The r²SCAN+rVV10 gap changes by −35 meV when squeezed and by +34 meV when stretched, so dE/d ln V is 1.72 eV and dE/dP is −106.3 meV per GPa.", "The gap stays direct, so the least direct gap has nearly the same slope."]}, "run_times": {"this_property": ["r²SCAN+rVV10 relaxation in a fixed cell, 5 runs (28 atoms, 50 k-points): from 13 s (1 step) to 29 s (5 steps) on 16 vCPUs (AMD EPYC), summing to 1.8 min.", "r²SCAN+rVV10 single point with band energies, 3 runs (28 atoms, 3×3×3 k-mesh, bands at 22 k-points): 16 to 19 s each on 16 vCPUs (AMD EPYC), summing to 52 s.", "Together these used 43 vCPU-minutes."]}}